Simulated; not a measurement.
{"material": "amorphous SiO₂/largely crystalline HfO₂ with an oxide layer of 50% Nb and 50% Tb", "family": "dipole layers between amorphous silica and largely crystalline hafnia", "design": {"dopant": "Nb", "codopant": "Tb", "share": 50}, "added_cations_1e14_per_cm2": {"Nb": 3.63, "Tb": 3.63}, "method": "Learned potentials made this structure. NEP89 quenched the two films, and PET-MAD relaxed them, and then, with every mass set to 25 u, melted the middle of the stack at 5000 K, held it at 3200 K for 4.5 ps, cooled it to 1400 K in 9 ps and then to 100 K, and relaxed it. r²SCAN in our DFT code at 500 eV (PAW, Γ point, dipole correction) then relaxed it for up to 12 steps, towards 0.12 eV/Å. Atoms tagged 0 stayed where the potentials put them, and those tagged 2 moved as one body. The undoped stacks' and crystalline oxides' values were calculated beforehand in our DFT code, with the same PAW files. A threshold shift is the vacuum step of a blank, which is the same stack with a layer of HfO₂, less this stack's. The learned potential is poor for open 4f shells, so it melted Y in place of Tb, and only the DFT relaxation tells the two apart. There Tb is trivalent, with its 4f electrons held in the core, so their levels are left out of the gap.", "check_against_measurements": "This method missed its check: for six elements, differences between mean shifts were 0.32 V off, where 0.25 was allowed and predicting no change gives 0.44. That supports a large change's direction, and not its size. The other quantities are unchecked. No measured shift was compared for Nb. No measured shift was compared for Tb.", "limits": "There is no silicon channel, gate metal or fixed charge, and the layer was put at the interface by hand. The potentials have no explicit long-range electrostatics. PET-MAD's energies favour large dipoles more than r²SCAN's do, so it probably exaggerates differences between layers. The slab's free faces can set its gap. The melt's height is fixed by an assumed volume for each oxide, which the added thickness mostly repeats.", "note": "This is one small glass. Its step scatters from glass to glass by 0.6 to 1.2 V, depending on the layer, so only the mean of many is a prediction. A state's shares are as our DFT code divides it among the atoms, and another division would give other shares.", "caution": "Some of these results are doubtful; see the notes after them.", "zero_of_the_shifts": "The blank only adds HfO₂ to HfO₂, which should shift nothing, yet its vacuum step lies 0.26 ± 0.05 V from that of the stack with no layer, for an unknown cause. So the zero of these shifts is unsure by about that much, and those from the blank were mostly more negative than the measured ones. This layer's mean shift is negative from the blank and positive from the stack with no layer, so the calculation doesn't show which way it moves a threshold.", "threshold_shift_of_all_cells_V": {"mean": -0.138, "standard_error": 0.072, "cells": 128, "mean_from_the_stack_with_no_layer": 0.127}, "r2SCAN": {"vacuum_step_hafnia_less_silica_eV": -0.881, "slab_gap_eV": 3.188, "highest_filled_state_shares": {"O": 0.95, "Si": 0.0, "Hf": 0.05, "Tb": 0.0, "Nb": 0.0}, "lowest_empty_state_shares": {"O": 0.33, "Si": 0.0, "Hf": 0.09, "Tb": 0.0, "Nb": 0.58}, "threshold_shift_V": -0.135, "largest_force_left_eV_per_angstrom": 0.111, "dopants": {"Nb": {"effective_coordination_number": 4.51, "oxygen_bond_angstrom": 1.914, "share_of_its_oxygens_on_Si": 0.16, "share_of_its_oxygens_on_Hf": 0.74}, "Tb": {"effective_coordination_number": 4.66, "oxygen_bond_angstrom": 2.263, "share_of_its_oxygens_on_Si": 0.67, "share_of_its_oxygens_on_Hf": 0.28}}, "Si_O_Si_bridges": 39, "oxygens_on_one_Si": 18, "O_O_bonds": 0}, "structure_from_the_learned_potentials": {"cell_angstrom": [10.5, 10.5, 30.0], "elements": "O Si O O O Si Si Si Si O O Si O O O O Si O O O O O O Si O Si O O O O O Si O O O O Si O O Si O O Si O Si Si O O O Si Si Si Si O Si Si O Si O O O Si Si O O O O O O O O O O Hf O O O Hf Hf Hf O O O Hf O O O O Hf Hf Hf Hf O Hf Hf O O O O O Hf Hf O O O Hf Hf Hf O O O O O O O Hf O O O O O O O Hf O O Hf Hf Hf O O Hf O O O O Hf O O O O O O Hf O O O Tb Nb O O O Tb Nb O O O Tb O O O O Tb O O Nb Nb O", "tags": "100111011111110000011000110101110111101010111000010100011101000001110001222211122121211111112122112221212221222211121112211212122111221122112212111111111111111111111111", "positions_angstrom": [[4.189, 9.65, 12.964], [4.524, 10.298, 6.059], [1.972, 4.996, 6.605], [3.489, 10.348, 10.273], [4.1, 3.886, 10.877], [3.734, 3.183, 12.238], [3.104, 3.962, 7.176], [1.788, 3.078, 14.291], [0.74, 8.945, 12.021], [0.94, 8.412, 10.505], [10.075, 6.304, 15.919], [7.23, 9.225, 17.231], [3.655, 1.583, 12.157], [7.491, 5.022, 11.0], [4.598, 0.019, 7.697], [3.506, 0.895, 5.396], [0.924, 6.164, 7.071], [7.426, 4.479, 6.453], [9.435, 8.549, 8.769], [1.427, 4.405, 15.104], [8.668, 6.313, 13.124], [1.912, 10.171, 7.001], [0.801, 6.593, 8.64], [9.848, 1.529, 6.404], [8.592, 8.393, 17.195], [8.1, 6.42, 11.648], [3.828, 8.836, 5.835], [9.505, 1.614, 11.973], [4.62, 3.964, 6.508], [2.24, 3.645, 12.795], [2.097, 5.593, 10.921], [10.403, 7.542, 9.605], [3.237, 8.404, 8.354], [8.584, 1.842, 14.375], [6.924, 6.61, 9.032], [7.35, 10.485, 12.37], [3.349, 0.026, 11.895], [7.57, 10.186, 7.653], [1.091, 7.783, 13.131], [2.565, 8.672, 6.88], [9.738, 9.497, 12.175], [9.697, 3.078, 6.81], [9.736, 2.355, 13.392], [6.86, 7.495, 11.419], [5.883, 7.358, 10.066], [2.15, 1.126, 6.279], [9.974, 0.565, 7.717], [9.91, 5.659, 6.687], [6.497, 2.114, 7.04], [3.45, 5.193, 10.14], [7.138, 0.727, 6.469], [8.751, 0.204, 11.638], [8.919, 4.444, 7.158], [8.658, 4.427, 8.777], [4.135, 9.626, 8.982], [7.28, 5.041, 9.386], [5.449, 8.834, 9.591], [0.601, 6.622, 17.059], [6.092, 4.233, 8.655], [1.809, 10.137, 12.337], [2.488, 2.455, 7.175], [8.942, 10.105, 8.535], [6.124, 3.7, 7.111], [1.508, 7.546, 6.397], [8.492, 1.073, 5.624], [9.532, 6.682, 10.739], [8.666, 0.174, 10.017], [9.784, 3.971, 13.299], [3.309, 4.565, 8.641], [6.03, 0.002, 5.524], [0.724, 1.404, 5.547], [4.833, 3.654, 13.326], [3.603, 2.755, 22.786], [5.353, 3.872, 23.067], [0.106, 5.282, 22.585], [5.346, 5.243, 24.536], [4.202, 7.81, 15.154], [7.909, 1.803, 16.199], [7.128, 5.6, 20.526], [7.106, 1.289, 24.177], [7.103, 0.032, 22.595], [10.129, 1.762, 19.499], [1.852, 10.493, 24.549], [1.607, 2.772, 19.556], [7.1, 8.006, 22.778], [5.313, 4.064, 20.737], [1.758, 5.564, 17.442], [1.82, 9.294, 20.854], [1.869, 8.268, 18.943], [3.525, 0.121, 20.475], [0.174, 5.623, 20.485], [2.71, 4.014, 16.788], [3.591, 5.283, 22.585], [8.805, 3.253, 18.875], [8.856, 3.871, 23.07], [8.849, 5.246, 24.537], [6.842, 3.574, 15.458], [5.115, 9.38, 20.941], [8.858, 10.493, 24.547], [5.353, 10.494, 24.55], [5.35, 9.124, 23.077], [3.69, 5.401, 20.376], [3.6, 0.031, 22.593], [8.928, 3.497, 16.908], [0.105, 2.756, 22.788], [3.596, 6.534, 24.171], [1.853, 3.873, 23.074], [0.262, 0.162, 20.547], [0.104, 0.033, 22.589], [0.099, 8.007, 22.781], [5.357, 2.436, 24.596], [1.845, 7.686, 24.6], [8.762, 4.145, 20.85], [7.001, 4.352, 18.917], [3.629, 9.135, 18.901], [3.604, 1.286, 24.177], [7.173, 7.069, 19.149], [5.257, 6.65, 20.744], [3.351, 3.868, 18.927], [1.856, 2.436, 24.604], [5.351, 7.683, 24.599], [0.239, 9.577, 18.706], [7.114, 1.987, 18.265], [7.098, 6.536, 24.166], [1.87, 4.251, 20.988], [7.096, 5.282, 22.581], [5.467, 8.202, 19.332], [8.851, 9.124, 23.073], [0.105, 1.285, 24.177], [1.885, 1.5, 21.106], [7.136, 9.593, 18.845], [8.841, 8.247, 19.234], [7.107, 2.757, 22.783], [8.846, 7.686, 24.598], [5.787, 8.436, 17.171], [2.029, 6.679, 20.198], [1.849, 9.124, 23.074], [3.598, 8.007, 22.786], [4.416, 6.526, 18.297], [4.799, 1.536, 19.817], [1.85, 5.244, 24.547], [8.854, 2.436, 24.604], [8.997, 6.701, 20.7], [0.099, 6.538, 24.17], [4.577, 6.4, 10.241], [6.692, 6.322, 15.74], [10.495, 6.963, 18.613], [0.662, 5.581, 12.523], [5.124, 3.026, 15.09], [5.596, 1.312, 14.751], [1.388, 2.531, 17.386], [0.126, 4.223, 19.09], [8.518, 5.139, 15.119], [5.048, 6.682, 16.392], [3.073, 2.549, 15.134], [0.685, 1.93, 14.057], [7.163, 10.313, 16.035], [2.362, 8.782, 14.748], [9.574, 0.867, 16.868], [1.729, 10.483, 15.914], [1.56, 7.965, 16.827], [9.164, 9.44, 20.858], [6.146, 9.888, 13.941], [4.733, 2.825, 17.141], [4.265, 4.972, 15.842], [5.517, 2.932, 18.879], [0.841, 0.666, 17.323], [2.114, 0.735, 18.883]]}, "structure_after_r2SCAN": {"cell_angstrom": [10.5, 10.5, 30.0], "elements": "O Si O O O Si Si Si Si O O Si O O O O Si O O O O O O Si O Si O O O O O Si O O O O Si O O Si O O Si O Si Si O O O Si Si Si Si O Si Si O Si O O O Si Si O O O O O O O O O O Hf O O O Hf Hf Hf O O O Hf O O O O Hf Hf Hf Hf O Hf Hf O O O O O Hf Hf O O O Hf Hf Hf O O O O O O O Hf O O O O O O O Hf O O Hf Hf Hf O O Hf O O O O Hf O O O O O O Hf O O O Tb Nb O O O Tb Nb O O O Tb O O O O Tb O O Nb Nb O", "tags": "100111011111110000011000110101110111101010111000010100011101000001110001222211122121211111112122112221212221222211121112211212122111221122112212111111111111111111111111", "positions_angstrom": [[4.201, 9.716, 12.889], [4.524, 10.298, 6.059], [1.972, 4.996, 6.605], [3.479, 10.386, 10.226], [4.276, 3.976, 10.801], [3.924, 3.249, 12.146], [3.104, 3.962, 7.176], [1.937, 3.209, 14.144], [0.797, 9.032, 11.977], [0.968, 8.461, 10.47], [10.244, 6.452, 15.774], [7.47, 9.39, 17.062], [3.783, 1.655, 12.046], [7.494, 5.067, 10.981], [4.598, 0.019, 7.697], [3.506, 0.895, 5.396], [0.924, 6.164, 7.071], [7.426, 4.479, 6.453], [9.435, 8.549, 8.769], [1.557, 4.586, 14.876], [8.655, 6.376, 13.111], [1.912, 10.171, 7.001], [0.801, 6.593, 8.64], [9.848, 1.529, 6.404], [8.855, 8.602, 17.027], [8.145, 6.449, 11.62], [3.828, 8.836, 5.835], [9.605, 1.626, 11.864], [4.62, 3.964, 6.508], [2.436, 3.735, 12.664], [2.229, 5.699, 10.881], [10.424, 7.564, 9.601], [3.237, 8.404, 8.354], [8.772, 2.061, 14.265], [6.975, 6.628, 8.971], [7.415, 10.539, 12.408], [3.384, 0.12, 11.83], [7.57, 10.186, 7.653], [1.224, 7.897, 13.078], [2.565, 8.672, 6.88], [9.787, 9.532, 12.165], [9.697, 3.078, 6.81], [9.899, 2.458, 13.212], [6.928, 7.548, 11.352], [5.959, 7.408, 10.006], [2.15, 1.126, 6.279], [9.974, 0.565, 7.717], [9.91, 5.659, 6.687], [6.497, 2.114, 7.04], [3.549, 5.252, 10.091], [7.138, 0.727, 6.469], [8.79, 0.228, 11.627], [8.919, 4.444, 7.158], [8.658, 4.427, 8.777], [4.135, 9.626, 8.982], [7.283, 5.058, 9.371], [5.48, 8.88, 9.568], [0.798, 6.81, 16.875], [6.092, 4.233, 8.655], [1.835, 10.264, 12.263], [2.488, 2.455, 7.175], [8.942, 10.105, 8.535], [6.124, 3.7, 7.111], [1.508, 7.546, 6.397], [8.492, 1.073, 5.624], [9.576, 6.705, 10.734], [8.648, 0.161, 10.012], [9.955, 4.061, 13.043], [3.309, 4.565, 8.641], [6.03, 0.002, 5.524], [0.724, 1.404, 5.547], [5.038, 3.687, 13.225], [3.855, 2.958, 22.609], [5.605, 4.074, 22.89], [0.358, 5.484, 22.408], [5.598, 5.445, 24.359], [4.543, 7.975, 14.93], [8.213, 1.92, 16.115], [7.367, 5.794, 20.352], [7.358, 1.491, 24.0], [7.355, 0.235, 22.418], [10.376, 1.937, 19.339], [2.104, 10.695, 24.372], [1.846, 2.963, 19.398], [7.352, 8.208, 22.6], [5.556, 4.259, 20.557], [1.96, 5.752, 17.243], [2.086, 9.472, 20.668], [2.145, 8.432, 18.757], [3.777, 0.306, 20.307], [0.432, 5.82, 20.316], [2.906, 4.201, 16.623], [3.843, 5.485, 22.408], [9.053, 3.426, 18.768], [9.108, 4.073, 22.893], [9.101, 5.448, 24.36], [6.998, 3.553, 15.386], [5.364, 9.572, 20.752], [9.11, 10.696, 24.37], [5.605, 10.696, 24.373], [5.602, 9.326, 22.9], [3.932, 5.584, 20.211], [3.852, 0.234, 22.416], [9.197, 3.626, 16.798], [0.357, 2.958, 22.611], [3.848, 6.736, 23.994], [2.105, 4.076, 22.896], [0.527, 0.34, 20.373], [0.356, 0.236, 22.412], [0.351, 8.21, 22.604], [5.609, 2.638, 24.419], [2.097, 7.889, 24.423], [8.995, 4.327, 20.691], [7.236, 4.536, 18.745], [3.883, 9.326, 18.702], [3.856, 1.489, 24.0], [7.419, 7.255, 18.975], [5.499, 6.843, 20.554], [3.579, 4.078, 18.744], [2.108, 2.638, 24.427], [5.603, 7.886, 24.422], [0.545, 9.763, 18.519], [7.365, 2.149, 18.15], [7.35, 6.739, 23.989], [2.119, 4.443, 20.817], [7.348, 5.484, 22.404], [5.706, 8.388, 19.149], [9.103, 9.326, 22.896], [0.357, 1.487, 24.0], [2.125, 1.689, 20.946], [7.36, 9.766, 18.667], [9.088, 8.427, 19.065], [7.359, 2.959, 22.606], [9.098, 7.888, 24.42], [6.05, 8.578, 16.96], [2.278, 6.863, 20.022], [2.101, 9.326, 22.897], [3.85, 8.209, 22.609], [4.627, 6.707, 18.116], [5.05, 1.748, 19.704], [2.102, 5.446, 24.37], [9.106, 2.639, 24.426], [9.245, 6.879, 20.519], [0.351, 6.74, 23.993], [4.653, 6.463, 10.16], [6.938, 6.347, 15.738], [10.736, 7.151, 18.44], [0.875, 5.676, 12.53], [5.284, 3.002, 14.981], [5.539, 1.268, 14.606], [1.614, 2.715, 17.239], [0.362, 4.416, 18.937], [8.707, 5.168, 15.021], [5.274, 6.793, 16.235], [3.204, 2.72, 15.028], [0.848, 2.051, 13.899], [7.375, 10.506, 15.897], [2.61, 8.922, 14.571], [9.888, 0.978, 16.681], [2.105, 10.667, 15.77], [1.78, 8.133, 16.63], [9.421, 9.628, 20.666], [6.185, 9.801, 13.937], [4.91, 2.926, 17.014], [4.467, 5.114, 15.676], [5.758, 3.104, 18.721], [1.158, 0.822, 17.152], [2.394, 0.941, 18.732]]}, "notes_on_the_results": {"known_limit": "Where our DFT code holds a lanthanide's 4f shell in the core, it uses pslibrary's PAW files with an added f projector. That projector was set by agreement with VASP, so a repeat in VASP isn't wholly independent. "}, "run_times": ["melt and quench of 2 cells with the learned potential PET-MAD, 64 runs (168 atoms): 2,110 to 5,756 s each on 4 vCPUs (AMD EPYC, Intel Xeon).", "r²SCAN relaxation in our DFT code, 128 runs (168 atoms): 141 to 1,227 s each on 16 vCPUs (AMD EPYC, Intel Xeon).", "HSE06 single point in our DFT code, 4 runs (168 atoms): 643 to 1,823 s each on 16 vCPUs (AMD EPYC, Intel Xeon)."]}